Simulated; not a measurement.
{"material": "amorphous SiO₂/largely crystalline HfO₂ with an oxide layer of 75% Ga and 25% Te", "family": "dipole layers between amorphous silica and largely crystalline hafnia", "design": {"dopant": "Te", "codopant": "Ga", "share": 75}, "added_cations_1e14_per_cm2": {"Ga": 5.44, "Te": 1.81}, "method": "Learned potentials made this structure. NEP89 quenched the two films, and PET-MAD relaxed them, and then, with every mass set to 25 u, melted the middle of the stack at 5000 K, held it at 3200 K for 4.5 ps, cooled it to 1400 K in 9 ps and then to 100 K, and relaxed it. r²SCAN at 500 eV (PAW, Γ point, dipole correction) then relaxed it for up to 12 steps, towards 0.12 eV/Å. Atoms tagged 0 stayed where the potentials put them, and those tagged 2 moved as one body. The undoped stacks' and crystalline oxides' values were calculated beforehand in the DFT code, with the same PAW files. A threshold shift is the vacuum step of a blank, which is the same stack with a layer of HfO₂, less this stack's.", "check_against_measurements": "This method missed its check: for six elements, differences between mean shifts were 0.32 V off, where 0.25 was allowed and predicting no change gives 0.44. That supports a large change's direction, and not its size. The other quantities are unchecked. No measured shift was compared for Ga. No measured shift was compared for Te.", "limits": "There is no silicon channel, gate metal or fixed charge, and the layer was put at the interface by hand. The potentials have no explicit long-range electrostatics. PET-MAD's energies favour large dipoles more than r²SCAN's do, so it probably exaggerates differences between layers. The slab's free faces can set its gap. The melt's height is fixed by an assumed volume for each oxide, which the added thickness mostly repeats.", "note": "This is one small glass. Its step scatters from glass to glass by 0.6 to 1.2 V, depending on the layer, so only the mean of many is a prediction. A state's shares are as the DFT code divides it among the atoms, and another division would give other shares.", "zero_of_the_shifts": "The blank only adds HfO₂ to HfO₂, which should shift nothing, yet its vacuum step lies 0.26 ± 0.05 V from that of the stack with no layer, for an unknown cause. So the zero of these shifts is unsure by about that much, and those from the blank were mostly more negative than the measured ones. This layer's mean shift is negative from the blank and positive from the stack with no layer, so the calculation doesn't show which way it moves a threshold.", "threshold_shift_of_all_cells_V": {"mean": -0.071, "standard_error": 0.067, "cells": 128, "mean_from_the_stack_with_no_layer": 0.193}, "r2SCAN": {"vacuum_step_hafnia_less_silica_eV": -1.272, "slab_gap_eV": 3.407, "highest_filled_state_shares": {"Si": 0.01, "O": 0.87, "Hf": 0.03, "Ga": 0.0, "Te": 0.09}, "lowest_empty_state_shares": {"Si": 0.0, "O": 0.4, "Hf": 0.04, "Ga": 0.01, "Te": 0.54}, "threshold_shift_V": -0.569, "largest_force_left_eV_per_angstrom": 0.091, "dopants": {"Ga": {"effective_coordination_number": 3.98, "oxygen_bond_angstrom": 1.862, "share_of_its_oxygens_on_Si": 0.44, "share_of_its_oxygens_on_Hf": 0.33}, "Te": {"effective_coordination_number": 3.38, "oxygen_bond_angstrom": 1.925, "share_of_its_oxygens_on_Si": 0.17, "share_of_its_oxygens_on_Hf": 0.5}}, "Si_O_Si_bridges": 43, "oxygens_on_one_Si": 10, "O_O_bonds": 0}, "structure_from_the_learned_potentials": {"cell_angstrom": [10.5, 10.5, 29.0], "elements": "Si O O O O Si Si O O O Si O Si O O Si Si O Si Si O O O O O O O Si O O Si O O O O O O O Si O Si Si O O Si O Si O O O O Si O O O O Si O O O Si O O Si O O Si O O Si Si Si O O O O Hf O O Hf Hf O O O O O Hf O O O O O Hf O O O Hf O O O O O O Hf O O Hf Hf Hf O O O O O Hf O O Hf Hf Hf O O Hf O O Hf O O O O Hf Hf O O Hf O Hf O Hf Hf O Hf Hf O Ga O O O O O O Ga O O O Ga O O Ga Ga Te Ga Te O O", "tags": "111110100100100011010101010011010011110010011010100100100001111001011011112111211211121112121122212211112122121221111112222221212122112222122222111111111111111111111", "positions_angstrom": [[9.132, 3.312, 12.06], [7.396, 9.266, 12.023], [5.75, 7.151, 11.562], [10.012, 9.826, 11.841], [10.493, 4.178, 12.315], [1.683, 9.349, 5.878], [9.181, 6.883, 9.531], [3.358, 4.165, 8.473], [4.925, 0.256, 5.635], [8.568, 8.234, 10.091], [9.61, 0.079, 6.062], [5.833, 0.377, 8.102], [5.918, 5.677, 16.264], [0.012, 7.313, 8.754], [5.95, 8.423, 5.306], [5.747, 9.278, 8.372], [8.088, 1.859, 9.912], [3.217, 3.199, 16.282], [7.364, 8.308, 6.15], [6.343, 3.539, 11.649], [2.105, 6.207, 7.721], [3.182, 0.35, 13.961], [8.967, 1.576, 5.884], [8.859, 2.03, 13.005], [4.511, 8.769, 7.426], [5.604, 9.11, 9.971], [7.072, 8.589, 7.733], [4.584, 9.181, 5.832], [8.249, 0.282, 10.098], [5.145, 5.703, 17.789], [1.116, 0.447, 8.183], [5.558, 3.153, 18.285], [8.209, 4.13, 6.574], [3.106, 8.949, 5.154], [1.259, 6.488, 12.239], [3.768, 5.799, 12.605], [6.682, 2.348, 10.597], [3.078, 10.07, 11.417], [8.014, 2.541, 6.806], [8.266, 6.064, 8.474], [8.665, 9.538, 11.031], [0.682, 6.831, 7.349], [0.907, 7.991, 6.271], [1.448, 1.545, 11.856], [5.946, 8.761, 11.529], [1.533, 2.036, 8.168], [3.49, 9.65, 12.924], [8.243, 2.182, 8.378], [1.492, 5.024, 10.089], [2.145, 10.183, 7.19], [6.48, 2.259, 6.398], [2.294, 0.782, 10.698], [10.131, 0.107, 7.619], [10.202, 5.732, 6.693], [7.759, 4.196, 12.128], [7.892, 6.78, 5.981], [8.597, 5.654, 6.925], [3.987, 2.076, 7.208], [8.492, 9.428, 5.742], [9.608, 5.959, 10.77], [2.447, 6.667, 13.314], [3.729, 6.381, 9.927], [9.302, 2.713, 10.562], [5.31, 1.259, 6.839], [0.48, 10.253, 5.184], [3.305, 1.798, 9.868], [3.064, 2.584, 8.406], [1.276, 0.001, 9.702], [5.435, 4.656, 10.89], [2.675, 5.5, 9.041], [4.674, 6.028, 11.198], [0.504, 5.389, 11.336], [0.506, 1.005, 16.961], [7.246, 7.959, 20.046], [2.023, 9.266, 22.032], [3.728, 7.88, 20.054], [7.14, 9.441, 18.581], [5.523, 0.265, 18.268], [9.022, 9.266, 22.03], [3.867, 9.394, 18.682], [1.916, 6.894, 19.612], [3.774, 8.939, 23.844], [5.457, 8.256, 18.236], [0.295, 5.483, 20.197], [0.466, 0.144, 20.04], [2.019, 1.293, 21.83], [0.283, 4.168, 18.561], [2.57, 0.421, 18.053], [3.871, 5.36, 20.101], [5.522, 4.014, 22.03], [7.418, 2.608, 19.883], [9.023, 4.017, 22.034], [5.483, 6.778, 19.668], [7.362, 9.568, 16.259], [3.772, 1.246, 23.785], [0.271, 6.499, 23.795], [3.774, 10.378, 22.314], [9.132, 5.345, 18.278], [7.273, 6.497, 23.79], [2.024, 4.017, 22.029], [1.988, 5.458, 18.192], [7.232, 0.163, 20.226], [3.749, 0.142, 20.257], [5.591, 1.656, 19.738], [0.275, 3.688, 23.844], [0.076, 7.952, 19.429], [5.522, 7.793, 23.42], [0.272, 10.38, 22.315], [7.484, 4.024, 18.339], [7.271, 3.688, 23.846], [0.236, 2.707, 20.043], [0.272, 8.941, 23.843], [9.02, 1.294, 21.834], [3.801, 2.679, 19.99], [3.77, 4.124, 18.477], [6.559, 7.082, 15.792], [2.076, 6.039, 14.735], [9.102, 1.447, 19.697], [8.937, 6.789, 19.671], [9.022, 7.794, 23.421], [9.024, 6.545, 21.836], [3.774, 6.497, 23.792], [5.522, 2.542, 23.42], [5.52, 1.292, 21.834], [0.272, 1.247, 23.787], [2.049, 1.551, 19.839], [7.271, 8.939, 23.845], [8.951, 10.093, 14.288], [5.52, 6.54, 21.837], [10.173, 8.703, 16.496], [9.022, 2.542, 23.42], [2.022, 7.794, 23.424], [8.988, 10.382, 18.391], [7.139, 5.373, 19.961], [0.273, 5.132, 22.321], [5.523, 9.264, 22.028], [3.773, 5.131, 22.319], [7.273, 1.246, 23.791], [0.447, 9.617, 18.056], [7.273, 5.129, 22.318], [2.021, 6.545, 21.839], [2.023, 2.542, 23.416], [7.274, 10.38, 22.317], [3.772, 3.688, 23.844], [1.958, 4.35, 15.389], [8.184, 7.706, 17.835], [2.162, 8.403, 18.14], [4.79, 5.2, 15.209], [0.412, 3.806, 16.257], [5.471, 3.071, 12.93], [8.182, 1.833, 15.824], [4.392, 4.203, 13.804], [2.824, 8.232, 13.379], [1.99, 2.964, 18.371], [5.074, 9.389, 12.739], [9.977, 2.192, 15.992], [9.165, 2.815, 18.04], [0.547, 1.551, 14.416], [2.154, 1.806, 13.526], [2.182, 1.792, 16.87], [8.47, 7.884, 15.955], [10.055, 0.622, 13.113], [7.405, 0.455, 14.846], [2.66, 3.539, 13.775], [7.092, 4.593, 16.473]]}, "structure_after_r2SCAN": {"cell_angstrom": [10.5, 10.5, 29.0], "elements": "Si O O O O Si Si O O O Si O Si O O Si Si O Si Si O O O O O O O Si O O Si O O O O O O O Si O Si Si O O Si O Si O O O O Si O O O O Si O O O Si O O Si O O Si O O Si Si Si O O O O Hf O O Hf Hf O O O O O Hf O O O O O Hf O O O Hf O O O O O O Hf O O Hf Hf Hf O O O O O Hf O O Hf Hf Hf O O Hf O O Hf O O O O Hf Hf O O Hf O Hf O Hf Hf O Hf Hf O Ga O O O O O O Ga O O O Ga O O Ga Ga Te Ga Te O O", "tags": "111110100100100011010101010011010011110010011010100100100001111001011011112111211211121112121122212211112122121221111112222221212122112222122222111111111111111111111", "positions_angstrom": [[9.199, 3.243, 12.06], [7.435, 9.265, 12.01], [5.837, 7.108, 11.5], [10.071, 9.801, 11.797], [10.549, 4.12, 12.307], [1.683, 9.349, 5.878], [9.197, 6.856, 9.546], [3.358, 4.165, 8.473], [4.925, 0.256, 5.635], [8.568, 8.197, 10.103], [9.61, 0.079, 6.062], [5.833, 0.377, 8.102], [6.332, 5.526, 16.286], [0.012, 7.313, 8.754], [5.95, 8.423, 5.306], [5.747, 9.278, 8.372], [8.138, 1.814, 9.903], [3.614, 3.109, 16.287], [7.364, 8.308, 6.15], [6.416, 3.485, 11.638], [2.105, 6.207, 7.721], [3.275, 0.288, 13.969], [8.967, 1.576, 5.884], [8.953, 1.966, 13.008], [4.511, 8.769, 7.426], [5.616, 9.105, 9.968], [7.072, 8.589, 7.733], [4.584, 9.181, 5.832], [8.301, 0.237, 10.053], [5.582, 5.535, 17.82], [1.116, 0.447, 8.183], [6.033, 2.972, 18.318], [8.209, 4.13, 6.574], [3.106, 8.949, 5.154], [1.341, 6.374, 12.353], [3.9, 5.751, 12.62], [6.739, 2.29, 10.595], [3.11, 10.041, 11.423], [8.014, 2.541, 6.806], [8.266, 6.064, 8.474], [8.71, 9.515, 11.018], [0.682, 6.831, 7.349], [0.907, 7.991, 6.271], [1.494, 1.495, 11.897], [6.002, 8.724, 11.508], [1.533, 2.036, 8.168], [3.545, 9.591, 12.92], [8.243, 2.182, 8.378], [1.512, 5.034, 10.102], [2.145, 10.183, 7.19], [6.48, 2.259, 6.398], [2.323, 0.754, 10.705], [10.131, 0.107, 7.619], [10.202, 5.732, 6.693], [7.832, 4.137, 12.118], [7.892, 6.78, 5.981], [8.597, 5.654, 6.925], [3.987, 2.076, 7.208], [8.492, 9.428, 5.742], [9.668, 5.963, 10.799], [2.587, 6.587, 13.358], [3.766, 6.336, 9.937], [9.362, 2.649, 10.558], [5.31, 1.259, 6.839], [0.48, 10.253, 5.184], [3.309, 1.793, 9.871], [3.064, 2.584, 8.406], [1.304, -0.006, 9.698], [5.515, 4.607, 10.873], [2.675, 5.5, 9.041], [4.751, 5.979, 11.18], [0.55, 5.361, 11.377], [1.004, 0.817, 16.955], [7.742, 7.786, 20.115], [2.521, 9.089, 22.078], [4.204, 7.708, 20.088], [7.63, 9.254, 18.653], [6.033, 0.089, 18.321], [9.52, 9.089, 22.077], [4.351, 9.222, 18.714], [2.388, 6.732, 19.655], [4.272, 8.763, 23.891], [5.948, 8.079, 18.306], [0.784, 5.32, 20.246], [0.968, -0.036, 20.06], [2.517, 1.116, 21.877], [0.765, 3.989, 18.623], [3.113, 0.286, 18.062], [4.365, 5.183, 20.15], [6.02, 3.837, 22.077], [7.907, 2.448, 19.919], [9.521, 3.841, 22.08], [5.962, 6.603, 19.721], [7.815, 9.37, 16.357], [4.27, 1.07, 23.831], [0.769, 6.322, 23.841], [4.272, 10.202, 22.36], [9.611, 5.144, 18.333], [7.771, 6.321, 23.836], [2.522, 3.841, 22.075], [2.462, 5.291, 18.24], [7.732, 0.001, 20.276], [4.237, -0.04, 20.296], [6.08, 1.487, 19.782], [0.773, 3.511, 23.89], [0.54, 7.775, 19.447], [6.02, 7.617, 23.467], [0.77, 10.204, 22.361], [7.956, 3.847, 18.362], [7.769, 3.511, 23.892], [0.715, 2.527, 20.086], [0.77, 8.765, 23.89], [9.518, 1.117, 21.88], [4.288, 2.507, 20.037], [4.249, 3.952, 18.531], [6.965, 6.944, 15.848], [2.382, 5.955, 14.814], [9.583, 1.262, 19.748], [9.416, 6.598, 19.721], [9.52, 7.617, 23.467], [9.522, 6.368, 21.883], [4.272, 6.321, 23.839], [6.02, 2.365, 23.466], [6.018, 1.116, 21.88], [0.77, 1.071, 23.833], [2.548, 1.364, 19.879], [7.769, 8.762, 23.891], [9.163, 9.988, 14.267], [6.018, 6.364, 21.883], [10.599, 8.522, 16.523], [9.52, 2.366, 23.466], [2.52, 7.618, 23.47], [9.476, 10.194, 18.445], [7.615, 5.198, 19.987], [0.771, 4.956, 22.368], [6.021, 9.087, 22.074], [4.271, 4.955, 22.365], [7.771, 1.07, 23.837], [0.913, 9.431, 18.059], [7.771, 4.953, 22.365], [2.519, 6.368, 21.886], [2.521, 2.366, 23.462], [7.772, 10.204, 22.363], [4.27, 3.512, 23.89], [2.278, 4.267, 15.494], [8.649, 7.492, 17.878], [2.631, 8.246, 18.191], [5.198, 5.092, 15.213], [0.798, 3.653, 16.372], [5.561, 2.992, 12.91], [8.532, 1.641, 15.954], [4.578, 4.135, 13.859], [2.888, 8.171, 13.381], [2.473, 2.786, 18.415], [5.117, 9.306, 12.725], [10.344, 2.011, 16.129], [9.641, 2.601, 18.063], [0.667, 1.495, 14.422], [2.271, 1.765, 13.55], [2.66, 1.649, 16.894], [8.891, 7.69, 16.006], [10.189, 0.598, 13.072], [7.692, 0.295, 15.01], [2.839, 3.474, 13.831], [7.526, 4.46, 16.51]]}, "run_times": ["melt and quench of 2 cells with the learned potential PET-MAD, 64 runs (165 atoms): 2,039 to 6,008 s each on 4 vCPUs (AMD EPYC, Intel Xeon).", "r²SCAN relaxation, 128 runs (165 atoms): 120 to 684 s each on 16 vCPUs (AMD EPYC, Intel Xeon).", "HSE06 single point, 4 runs (165 atoms): 611 to 783 s each on 16 vCPUs (AMD EPYC)."]}